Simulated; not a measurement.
{"material": "amorphous Si₃₉Zr₃₁Ta₃₀ oxide", "nominal_atomic_percent": {"O": 68.25, "Si": 12.38, "Ta": 9.52, "Zr": 9.84}, "how_its_cells_were_made": "The learned potential PET-MAD-S 1.6 cooled 6 melts of about 103 atoms (starting temperature 4400 to 4500 K) at 96 to 99 K/ps, with its pressure corrected to DFT's, to 45% of their starting temperature, and then to 300 K in a few ps. VASP, in r²SCAN+rVV10 without spin, then relaxed each glass's atoms and volume at 0 K. Springs kept the hot anions from pairing. So fast a quench leaves more disorder than a real glass has, and the composition may really crystallise or unmix.", "cell": "Number 4 of 6. One cell's values scatter about the glass's.", "atoms_in_the_cell": {"O": 71, "Si": 13, "Ta": 10, "Zr": 10}, "structure": {"method": "A learned potential's quench, last relaxed in r²SCAN+rVV10 by our DFT code.", "cubic_cell_side_angstrom": 11.183, "positions_angstrom": {"O": [[0.92, 6.52, 10.53], [4.17, 9.61, 6.87], [1.84, 0.37, 5.91], [7.05, 9.61, 6.77], [10.87, 1.14, 10.19], [1.6, 6.89, 4.28], [10.17, 7.41, 8.83], [5.86, 5.12, 6.18], [6.41, 7.55, 2.68], [3.83, 3.12, 10.24], [9.57, 4.38, 5.85], [3.56, 6.97, 10.2], [7.9, 4.32, 2.01], [0.78, 4.81, 6.9], [0.82, 10.79, 8.14], [2.85, 10.81, 1.61], [4.74, 0.71, 6.31], [9.76, 2.62, 0.71], [2.68, 9.37, 4.26], [6.93, 0.78, 8.87], [2.52, 0.83, 10.48], [10.68, 3.87, 9.69], [11.11, 9.61, 10.32], [9.5, 1.1, 7.87], [2.86, 4.85, 8.49], [6.61, 8.98, 0.48], [1.52, 5.55, 2.06], [7.39, 3.19, 10.74], [10.22, 9.45, 7.15], [8.81, 8.29, 5.26], [9.23, 0.12, 5.14], [7.51, 8.4, 9.16], [7.25, 1.16, 6.58], [5.99, 4.55, 8.92], [8.55, 7.37, 0.89], [11.02, 9.49, 3.81], [2.96, 9.38, 10.49], [10.75, 10.95, 1.27], [7.83, 6.0, 4.21], [5.28, 5.3, 3.16], [1.64, 8.37, 2.02], [8.06, 3.24, 8.22], [8.1, 6.32, 7.08], [8.32, 5.56, 9.79], [3.77, 7.37, 2.74], [5.32, 10.01, 9.1], [0.89, 1.12, 3.45], [8.05, 9.57, 2.71], [0.7, 4.27, 4.37], [3.61, 0.83, 3.98], [1.26, 2.95, 0.12], [3.7, 5.1, 0.78], [3.19, 3.63, 3.58], [5.03, 7.27, 5.02], [10.44, 6.18, 3.36], [5.8, 2.76, 2.14], [4.82, 0.04, 0.2], [3.44, 2.22, 1.41], [1.9, 8.23, 8.1], [6.97, 0.84, 1.07], [7.31, 3.26, 4.98], [5.37, 9.96, 2.59], [10.08, 5.44, 0.66], [3.25, 5.66, 6.08], [0.1, 2.34, 5.9], [8.65, 1.83, 3.0], [2.66, 3.11, 6.33], [8.76, 10.77, 10.61], [6.29, 0.73, 3.91], [4.81, 7.02, 7.75], [5.94, 6.24, 10.94]], "Si": [[2.43, 4.58, 6.98], [3.25, 10.76, 0.02], [2.76, 2.32, 11.1], [2.39, 8.01, 3.42], [5.16, 6.86, 3.47], [6.6, 9.07, 2.13], [11.09, 3.97, 5.83], [8.0, 1.65, 7.94], [10.33, 10.94, 10.89], [0.79, 5.7, 3.48], [7.43, 4.15, 9.45], [4.73, 6.27, 6.32], [10.94, 2.64, 10.78]], "Ta": [[3.42, 10.77, 5.46], [7.37, 7.25, 10.64], [0.29, 9.0, 8.58], [7.73, 1.51, 4.61], [9.24, 9.65, 4.18], [4.32, 3.96, 2.2], [5.85, 10.81, 7.42], [7.95, 2.57, 1.34], [7.71, 5.03, 5.71], [10.46, 5.71, 10.12]], "Zr": [[8.78, 6.01, 2.36], [2.35, 6.83, 0.7], [3.79, 8.45, 8.78], [6.76, 10.81, 10.63], [4.93, 0.75, 2.23], [2.06, 2.3, 4.59], [10.93, 0.4, 6.73], [8.52, 8.17, 7.38], [4.31, 5.03, 9.83], [1.02, 10.63, 2.52]]}}, "density": {"method": "The volume that VASP's r²SCAN+rVV10 gave after the learned potential's quench.", "known_error": "It was 4% from the measured density (root mean square) in 45 oxide glasses and dense films.", "g_per_cm3": 5.01}, "thermal_conductivity": {"method": "Calculated by the harmonic theory of Allen and Feldman, in r²SCAN+rVV10 without spin, by our plane-wave PAW DFT code. That relaxed the cell's atoms again at its volume, to 0.003 eV/Å, and found its force constants by perturbation theory, at 500 eV and Γ. They were interpolated to 4×4×4 wavevectors, with the long-ranged forces of the Born charges. A mode's diffusivity sums its couplings to the others by the heat flux, and we gave that sum's delta function a Gaussian's standard deviation of 1.2 meV, which is four spacings of the lower half of the modes. The modes have Bose–Einstein statistics, and the structure is frozen at every temperature. Anharmonicity, the long free paths of sound waves, any electrons' heat and a film's interfaces are left out.", "known_error": "It usually reads low, and it failed its check on films. For about 55 bulk oxide glasses at room temperature, it gave a median 0.8 of the measured value, and 0.65 to 1.1 for eight in ten. About a quarter of those were measured as diffusivities, which we multiplied by our own heat capacities. For 19 oxide and nitride films the median was 0.8 too, but that range was 0.5 to 1.6, and it predicted the changes between one laboratory's films no better than assuming none. In–Zn and In–Ga–Zn oxides read 0.45 to 0.75, and no oxide of Hf or Zr could be checked. Other temperatures are nearly unchecked, and the cold values can be much lower still, as Si₃N₄'s was at 100 K.", "at_300_k_w_per_m_k": 0.725, "along_x_y_and_z_at_300_k_w_per_m_k": [0.757, 0.759, 0.658], "by_temperature_w_per_m_k": {"100 K": 0.388, "150 K": 0.519, "200 K": 0.61, "250 K": 0.675, "300 K": 0.725, "400 K": 0.793, "500 K": 0.835, "600 K": 0.862}}, "dielectric_response": {"method": "Perturbation theory in r²SCAN+rVV10 by our DFT code, on a shifted 2×2×2 mesh, with the ions' part from the harmonic modes at Γ. One soft mode can dominate that part in a cell.", "known_error": "These weren't themselves checked against measurements. In 356 oxide cells both constants were a median 2% above those of a method in VASP, whose static constant erred by about 25% against measured oxides. That one was 1.6 to 1.8 times too high for five of nine films with much La or Zr, and only 0.4 to 0.6 of the four highest measured constants, those of Nb₂O₅, SrTa₂O₆, LaLuO₃ and a bismuth borate.", "electronic_dielectric_constant": 3.5, "static_dielectric_constant": 11.4, "mean_born_charges_e": {"O": -2.13, "Si": 3.65, "Ta": 5.24, "Zr": 5.16}}, "run_times": ["r²SCAN+rVV10 relaxation, perturbation theory with a field and Allen–Feldman sums in our DFT code (104 atoms): 601 s on 16 vCPUs (AMD EPYC)."]}